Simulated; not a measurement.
{"formula": "Ca2BiVO6", "space_group": "Cmc2_1", "property": "electric field gradients and quadrupole couplings", "method": {"name": "r²SCAN", "program": "dft", "known_error": "In our tests on 74 crystals, 83 quadrupole couplings of various elements lay typically 10% from the measured ones, and within 25% four times in five, though small ones can be far off."}, "notes": ["The gradients are for atoms at rest. Vzz is the tensor's principal value of largest size. A coupling is the size of eQVzz/h, for the isotope's tabulated quadrupole moment Q (Stone, IAEA, INDC(NDS)-0833, 2021, and for Bi arXiv:2503.19488). A site's number counts its element's sites in the structure's order. The gradients are calculated with harder PAW data than usual, which can change the gradients at elements other than Bi by about a tenth.", "Spin–orbit coupling is left out, which can move the gradients at and beside Bi. In our tests it moved some heavy elements' by next to nothing, and Bi's in Bi₂Se₃ by over half."], "caution": "Some of these results are doubtful; see the notes after them.", "structure": {"cell": {"a": 8.877, "b": 11.937, "c": 5.545}, "sites": [["Ca", "8b", 0.1965, 0.1064, 0], ["Bi", "4a", 0, 0.4099, 0.0139], ["V", "4a", 0, 0.1836, 0.4523], ["O", "4a", 0, 0.0534, 0.3216], ["O", "4a", 0, 0.1825, 0.7621], ["O", "8b", 0.1525, 0.496, 0.7532], ["O", "8b", 0.1559, 0.2475, 0.3343]], "relaxed_in": "r²SCAN", "starting_structure": "a calculated one from the Materials Project"}, "values": {"sites": {"Ca": {"Vzz_1e21_V_per_m2": -2.96, "asymmetry": 0.9, "isotope": "43Ca", "quadrupole_coupling_size_MHz": 2.92, "highest_NQR_line_MHz": 0.572}, "Bi": {"Vzz_1e21_V_per_m2": -31.0, "asymmetry": 0.25, "Vzz_axis": "at 52° to its shortest bond (to O)", "isotope": "209Bi", "quadrupole_coupling_size_MHz": 316, "highest_NQR_line_MHz": 52.4}, "V": {"Vzz_1e21_V_per_m2": -3.4, "asymmetry": 0.48, "isotope": "51V", "quadrupole_coupling_size_MHz": 4.28, "highest_NQR_line_MHz": 0.895}, "O1": {"Vzz_1e21_V_per_m2": 0.73, "asymmetry": 0.66, "isotope": "17O", "quadrupole_coupling_size_MHz": 0.45, "highest_NQR_line_MHz": 0.126}, "O2": {"Vzz_1e21_V_per_m2": 1.72, "asymmetry": 0.24, "isotope": "17O", "quadrupole_coupling_size_MHz": 1.07, "highest_NQR_line_MHz": 0.316}, "O3": {"Vzz_1e21_V_per_m2": -4.68, "asymmetry": 0.99, "isotope": "17O", "quadrupole_coupling_size_MHz": 2.9, "highest_NQR_line_MHz": 0.768}, "O4": {"Vzz_1e21_V_per_m2": 1.13, "asymmetry": 0.5, "isotope": "17O", "quadrupole_coupling_size_MHz": 0.701, "highest_NQR_line_MHz": 0.201}}}, "ground_state": {"method": "r²SCAN", "program": "dft", "energy_above_hull_meV_per_atom": 0, "magnetic_order": "none"}, "notes_on_the_results": {"notes": ["By Löwdin's projections, Bi's p orbital along the axis of Vzz holds 0.67 electrons, and the two across it 0.52 each on average. These counts move charge from anions to cations, so they compare only between sites with like neighbours, and to about 0.03 electron. In our tests an imbalance of under 0.2 electron followed the gradient poorly.", "Where the asymmetry is near 1, Vzz's sign and axis say little.", "The remaining notes are on the crystal's structure and ground state.", "Without spin–orbit coupling, a wide gap in r²SCAN of an oxide of Bi is typically within about 10% of the measured edge of absorption."]}, "run_times": {"this_property": ["r²SCAN single point with electric field gradients (20 atoms, 175 k-points, 800 eV cutoff): 27 s on 16 vCPUs (AMD EPYC).", "r²SCAN single point (20 atoms, 175 k-points): 16 s on 16 vCPUs (AMD EPYC).", "Together these used 11 vCPU-minutes."]}}